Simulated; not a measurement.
{"formula": "Sc4SbS3", "space_group": "P6_3/mmc", "property": "orbital make-up of the electronic states", "method": {"name": "r²SCAN, with Löwdin's projections of the states", "program": "our DFT code", "known_error": "In our tests on 61 crystals, our DFT code and VASP agreed within 0.05 eV on a centre and 1 point on a share nine times in ten, but another choice of orbitals often changes a share by 10 to 60% of itself, and typically moves a centre by 0.1 eV, or by 0.3 for an early metal's d and 0.7 for a metal's p."}, "notes": ["Our DFT code projects the states on free atoms' orbitals, made orthogonal by Löwdin's method, and our own script averages over energy, so counts and shares are approximate.", "A shell's centre is the mean energy of the middle 80% of its filled states, over all its element's atoms, and its marks are the means around their 10% and 90% points. Its count includes its share of the bonds, so a formally empty shell has one too.", "Energies are from the Fermi level, and states are counted down to −17 eV. A shell may have gaps between its marks, so its centre is a mean and needn't be a level. Weight in a distant band can pull a mark far out, and the centre too.", "Densities of states are of both spins, and are converged to about 5%, except beside narrow peaks and in dips. Those at the Fermi level are averaged over about 0.1 eV, so beside a steep edge they take in its tail.", "The rest of the states lies in shells that aren't named, such as most elements' outer s, or in no orbital, as between the atoms. Most metals' empty p shells aren't projected on, so their neighbours' counts and shares take in part of that weight.", "The d shell of Sc is wide enough to take in part of the neighbours' states, so its weight in the filled states and at the Fermi level can be too high.", "These states are calculated without spin–orbit coupling, which would split Sb 5p."], "values": {"filled_shells": {"Sc 3d": {"electrons_per_atom": 2.0, "centre_eV": -3.14, "lower_mark_eV": null, "upper_mark_eV": -0.3}, "Sb 5s": {"electrons_per_atom": 1.6, "centre_eV": -9.63, "lower_mark_eV": -10.6, "upper_mark_eV": -7.8}, "Sb 5p": {"electrons_per_atom": 3.9, "centre_eV": -2.74, "lower_mark_eV": -4.7, "upper_mark_eV": -0.9}, "S 3p": {"electrons_per_atom": 4.8, "centre_eV": -5.55, "lower_mark_eV": -6.8, "upper_mark_eV": -4.5}}, "states_at_the_fermi_level_per_eV_per_atom": 0.55, "mean_states_per_eV_per_atom_in_ranges_from_the_fermi_level": {"−1.5 to 0 eV": 0.35, "−0.3 to 0 eV": 0.45, "0 to 0.3 eV": 0.44, "0 to 1.5 eV": 0.79}, "shares_at_the_fermi_level_percent": {"Sc 3d": 85, "S 3p": 5, "Sb 5p": 3, "the rest": 7}, "states_at_the_fermi_level_per_eV_per_atom_of_its_element": {"Sc 3d": 0.94, "Sb 5s": 0.006, "Sb 5p": 0.14, "S 3p": 0.067}}, "structure": {"cell": {"a": 3.768, "c": 25.195}, "sites": [["Sc", "4e", 0, 0, 0.1745], ["Sc", "4f", "1/3", "2/3", 0.0597], ["Sb", "2c", "1/3", "2/3", 0.25], ["S", "2a", 0, 0, 0], ["S", "4f", "1/3", "2/3", 0.6173]], "relaxed_in": "r²SCAN", "starting_structure": "a calculated one from the Alexandria database"}, "ground_state": {"method": "r²SCAN", "program": "our DFT code", "energy_above_hull_meV_per_atom": 33, "magnetic_order": "none"}, "notes_on_the_results": {"notes": ["Part of Sc 3d lies far down, among the s bands, which pull its lower mark down to −9.0 eV, so that isn't given as a value.", "Within 1.5 eV of the Fermi level the density of states, per eV and atom and averaged over about 0.1 eV, is highest (1.37) at the upper end of that range. Within 1.5 eV of the Fermi level it is lowest (0.17) at −1.30 eV."]}, "run_times": {"this_property": ["Our DFT code, r²SCAN single point with density of states (16 atoms, 363 k-points, 1,200-point k-mesh for the density of states): 27 s on 16 vCPUs (Intel Xeon)."]}}